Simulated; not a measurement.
{"material": "amorphous SiO₂/largely crystalline HfO₂ with an oxide layer of 75% P and 25% Pa", "family": "dipole layers between amorphous silica and largely crystalline hafnia", "design": {"dopant": "P", "codopant": "Pa", "share": 25}, "added_cations_1e14_per_cm2": {"P": 5.44, "Pa": 1.81}, "method": "Learned potentials made this structure. NEP89 quenched the two films, and PET-MAD relaxed them, and then, with every mass set to 25 u, melted the middle of the stack at 5000 K, held it at 3200 K for 4.5 ps, cooled it to 1400 K in 9 ps and then to 100 K, and relaxed it. r²SCAN at 500 eV (PAW, Γ point, dipole correction) then relaxed it for up to 12 steps, towards 0.12 eV/Å. Atoms tagged 0 stayed where the potentials put them, and those tagged 2 moved as one body. The undoped stacks' and crystalline oxides' values were calculated beforehand in the DFT code, with the same PAW files. A threshold shift is the vacuum step of a blank, which is the same stack with a layer of HfO₂, less this stack's. In trials with P alone, no chain of bonds joined the silica to the hafnia in 3 of 16 cells. The shift of such a cell is that of two separate faces with the oxide between them, and not of a bonded gate stack.", "check_against_measurements": "This method missed its check: for six elements, differences between mean shifts were 0.32 V off, where 0.25 was allowed and predicting no change gives 0.44. That supports a large change's direction, and not its size. The other quantities are unchecked. No measured shift was compared for P. No measured shift was compared for Pa.", "limits": "There is no silicon channel, gate metal or fixed charge, and the layer was put at the interface by hand. The potentials have no explicit long-range electrostatics. PET-MAD's energies favour large dipoles more than r²SCAN's do, so it probably exaggerates differences between layers. The slab's free faces can set its gap. The melt's height is fixed by an assumed volume for each oxide, which the added thickness mostly repeats.", "note": "This is one small glass. Its step scatters from glass to glass by 0.6 to 1.2 V, depending on the layer, so only the mean of many is a prediction. A state's shares are as the DFT code divides it among the atoms, and another division would give other shares.", "zero_of_the_shifts": "The blank only adds HfO₂ to HfO₂, which should shift nothing, yet its vacuum step lies 0.26 ± 0.05 V from that of the stack with no layer, for an unknown cause. So the zero of these shifts is unsure by about that much, and those from the blank were mostly more negative than the measured ones.", "threshold_shift_of_all_cells_V": {"mean": -0.594, "standard_error": 0.094, "cells": 126, "mean_from_the_stack_with_no_layer": -0.326}, "r2SCAN": {"vacuum_step_hafnia_less_silica_eV": -0.927, "slab_gap_eV": 3.057, "highest_filled_state_shares": {"O": 0.94, "Si": 0.0, "Hf": 0.02, "Pa": 0.0, "P": 0.04}, "lowest_empty_state_shares": {"O": 0.1, "Si": 0.0, "Hf": 0.01, "Pa": 0.89, "P": 0.0}, "threshold_shift_V": -0.218, "largest_force_left_eV_per_angstrom": 0.068, "dopants": {"P": {"effective_coordination_number": 3.93, "oxygen_bond_angstrom": 1.533, "share_of_its_oxygens_on_Si": 0.13, "share_of_its_oxygens_on_Hf": 0.61}, "Pa": {"effective_coordination_number": 5.5, "oxygen_bond_angstrom": 2.194, "share_of_its_oxygens_on_Si": 0.0, "share_of_its_oxygens_on_Hf": 0.69}}, "Si_O_Si_bridges": 46, "oxygens_on_one_Si": 4, "O_O_bonds": 0}, "structure_from_the_learned_potentials": {"cell_angstrom": [10.5, 10.5, 30.0], "elements": "O O O O O O O O O Si O O Si Si O Si Si Si O O O O O O O Si O O O O O Si O O O O O O O O O O Si Si Si O Si O O O Si O O O Si Si O O Si Si Si O Si O Si Si O O Si O Si Si O Hf O O Hf Hf Hf O O Hf Hf O O O O Hf O O O O Hf Hf Hf Hf Hf O O O O Hf Hf O O O Hf O Hf O O O Hf Hf O O Hf O O Hf O Hf O O O Hf Hf O O O O O O Hf O O O O O O O O O O O O O O Pa O O O O O P O O O O P O O Pa O P O O O P P O P", "tags": "0110111011010100010100100010011100100001110011011111110100010000010011112111221212211112112211111122211222221222112122222212122111112212221211111111111111111111111111111111", "positions_angstrom": [[2.528, 2.356, 7.698], [2.817, 8.086, 10.688], [8.853, 10.209, 10.556], [9.384, 2.866, 5.425], [2.343, 1.97, 12.185], [0.276, 3.863, 11.692], [9.034, 7.273, 14.65], [5.701, 1.542, 8.084], [4.097, 1.773, 10.205], [1.557, 7.506, 9.876], [9.777, 0.232, 5.695], [1.265, 6.04, 10.512], [1.121, 2.605, 8.472], [9.102, 0.13, 12.092], [4.651, 5.591, 5.156], [5.046, 5.304, 8.31], [5.757, 1.38, 6.471], [9.188, 8.982, 9.566], [10.267, 6.33, 7.511], [7.729, 0.89, 12.619], [6.161, 8.542, 7.813], [0.676, 4.146, 8.316], [6.197, 5.653, 13.777], [8.3, 8.687, 6.144], [2.06, 7.514, 8.296], [2.782, 2.344, 6.08], [3.671, 10.15, 11.857], [6.246, 7.569, 5.37], [6.214, 5.723, 7.278], [7.414, 7.6, 12.571], [0.118, 8.293, 9.989], [10.406, 5.38, 11.13], [2.756, 3.814, 5.392], [6.211, 10.37, 5.996], [6.627, 2.169, 10.568], [10.495, 1.789, 7.631], [9.468, 9.701, 8.15], [2.093, 6.323, 5.986], [4.251, 1.66, 5.858], [5.418, 8.898, 10.322], [1.09, 2.058, 9.967], [7.872, 7.968, 9.599], [6.706, 8.83, 6.316], [8.045, 3.649, 6.012], [4.159, 8.694, 11.34], [5.063, 1.626, 12.633], [3.29, 5.213, 5.974], [6.864, 3.413, 12.93], [10.293, 1.253, 12.159], [5.316, 6.551, 9.37], [3.746, 1.269, 11.723], [5.345, 3.947, 9.155], [6.341, 1.255, 16.836], [9.738, 6.468, 12.167], [1.117, 7.121, 7.025], [6.583, 1.959, 12.176], [1.428, 1.684, 5.431], [7.371, 4.934, 5.184], [9.78, 4.975, 8.277], [0.868, 2.327, 11.548], [6.162, 5.963, 5.673], [6.855, 2.518, 6.035], [9.676, 9.382, 6.579], [8.59, 4.231, 7.452], [10.389, 1.69, 5.999], [6.238, 7.934, 9.294], [3.717, 4.89, 7.504], [0.492, 8.458, 6.334], [6.059, 7.24, 13.339], [9.377, 5.206, 9.843], [5.426, 2.36, 9.459], [8.989, 7.622, 13.075], [3.515, 9.135, 24.844], [3.137, 6.216, 17.439], [0.066, 5.487, 21.085], [8.791, 4.155, 19.758], [1.766, 2.734, 24.414], [1.767, 7.984, 24.412], [5.118, 2.957, 17.06], [7.018, 6.694, 24.781], [10.442, 2.975, 17.524], [3.515, 5.32, 23.314], [5.266, 7.983, 24.413], [4.672, 7.147, 16.526], [3.462, 4.25, 17.43], [5.274, 8.31, 19.382], [7.934, 8.45, 20.372], [0.02, 0.07, 23.313], [1.475, 3.231, 19.609], [0.126, 1.701, 15.371], [0.014, 3.885, 24.838], [5.265, 9.45, 23.024], [3.363, 4.145, 19.676], [10.484, 4.617, 18.759], [5.115, 6.808, 20.635], [9.168, 6.932, 16.63], [10.063, 3.604, 15.461], [6.93, 5.943, 21.074], [0.017, 6.696, 24.78], [3.518, 1.445, 24.786], [1.767, 4.199, 23.022], [3.682, 9.459, 19.483], [1.891, 1.528, 20.685], [8.769, 9.454, 23.02], [1.769, 1.472, 22.832], [8.77, 6.725, 22.826], [8.766, 2.732, 24.407], [0.017, 9.137, 24.838], [5.294, 1.629, 20.71], [7.014, 3.883, 24.834], [5.263, 1.471, 22.826], [7.018, 1.444, 24.777], [8.812, 6.679, 20.647], [1.529, 6.968, 20.784], [5.266, 6.722, 22.829], [0.068, 9.829, 18.407], [5.265, 2.733, 24.408], [8.766, 4.202, 23.019], [8.772, 1.474, 22.824], [0.016, 5.319, 23.312], [1.769, 6.721, 22.829], [7.017, 0.067, 23.312], [7.638, 9.951, 18.07], [3.516, 3.886, 24.84], [1.764, 5.782, 18.975], [7.016, 5.319, 23.312], [3.516, 0.068, 23.318], [0.148, 0.485, 21.096], [3.538, 2.739, 21.156], [5.569, 9.408, 16.786], [3.459, 5.498, 21.223], [9.337, 6.485, 18.704], [1.769, 9.448, 23.02], [8.768, 7.986, 24.409], [6.918, 0.323, 21.154], [3.516, 6.694, 24.784], [0.017, 1.444, 24.784], [5.264, 4.2, 23.018], [3.235, 8.056, 20.825], [7.017, 9.135, 24.837], [3.628, 0.207, 21.118], [0.439, 4.972, 14.207], [10.477, 8.1, 20.765], [10.012, 5.176, 16.765], [4.676, 2.723, 19.017], [3.659, 1.71, 16.462], [4.748, 7.698, 12.523], [0.318, 7.972, 16.767], [8.802, 10.237, 20.105], [7.151, 7.388, 16.862], [6.036, 8.132, 14.734], [7.004, 3.548, 18.072], [1.687, 9.983, 16.445], [8.43, 1.775, 19.247], [6.309, 0.022, 17.693], [5.334, 0.277, 18.881], [9.431, 9.209, 12.858], [2.168, 6.051, 15.723], [2.976, 4.858, 13.628], [1.036, 9.099, 17.502], [6.738, 3.052, 20.568], [8.143, 4.3, 14.829], [1.659, 1.683, 16.879], [2.26, 8.382, 18.256], [5.898, 7.964, 16.264], [5.746, 3.72, 15.233], [4.519, 5.792, 19.01], [1.738, 3.614, 15.563], [1.936, 4.91, 14.657], [6.744, 4.256, 14.23], [2.391, 0.642, 18.936], [7.7, 3.134, 19.372]]}, "structure_after_r2SCAN": {"cell_angstrom": [10.5, 10.5, 30.0], "elements": "O O O O O O O O O Si O O Si Si O Si Si Si O O O O O O O Si O O O O O Si O O O O O O O O O O Si Si Si O Si O O O Si O O O Si Si O O Si Si Si O Si O Si Si O O Si O Si Si O Hf O O Hf Hf Hf O O Hf Hf O O O O Hf O O O O Hf Hf Hf Hf Hf O O O O Hf Hf O O O Hf O Hf O O O Hf Hf O O Hf O O Hf O Hf O O O Hf Hf O O O O O O Hf O O O O O O O O O O O O O O Pa O O O O O P O O O O P O O Pa O P O O O P P O P", "tags": "0110111011010100010100100010011100100001110011011111110100010000010011112111221212211112112211111122211222221222112122222212122111112212221211111111111111111111111111111111", "positions_angstrom": [[2.528, 2.356, 7.698], [2.79, 8.153, 10.68], [8.85, 10.259, 10.539], [9.384, 2.866, 5.425], [2.374, 2.051, 12.2], [0.293, 3.917, 11.71], [8.978, 7.394, 14.551], [5.701, 1.542, 8.084], [4.104, 1.822, 10.203], [1.547, 7.542, 9.869], [9.777, 0.232, 5.695], [1.259, 6.072, 10.492], [1.121, 2.605, 8.472], [9.13, 0.205, 12.063], [4.651, 5.591, 5.156], [5.046, 5.304, 8.31], [5.757, 1.38, 6.471], [9.176, 9.008, 9.571], [10.267, 6.33, 7.511], [7.764, 0.967, 12.611], [6.161, 8.542, 7.813], [0.676, 4.146, 8.316], [6.35, 5.812, 13.585], [8.3, 8.687, 6.144], [2.06, 7.514, 8.296], [2.782, 2.344, 6.08], [3.663, 10.216, 11.831], [6.246, 7.569, 5.37], [6.214, 5.723, 7.278], [7.45, 7.816, 12.423], [0.108, 8.322, 9.986], [10.402, 5.423, 11.116], [2.756, 3.814, 5.392], [6.211, 10.37, 5.996], [6.648, 2.158, 10.532], [10.495, 1.789, 7.631], [9.468, 9.701, 8.15], [2.093, 6.323, 5.986], [4.251, 1.66, 5.858], [5.388, 8.949, 10.269], [1.118, 2.093, 9.976], [7.864, 7.995, 9.6], [6.706, 8.83, 6.316], [8.045, 3.649, 6.012], [4.142, 8.763, 11.303], [5.092, 1.669, 12.622], [3.29, 5.213, 5.974], [6.846, 3.513, 12.797], [10.322, 1.313, 12.133], [5.317, 6.561, 9.365], [3.765, 1.33, 11.72], [5.366, 3.954, 9.144], [6.478, 1.577, 16.698], [9.699, 6.536, 12.095], [1.117, 7.121, 7.025], [6.605, 2.008, 12.143], [1.428, 1.684, 5.431], [7.371, 4.934, 5.184], [9.78, 4.975, 8.277], [0.897, 2.387, 11.55], [6.162, 5.963, 5.673], [6.855, 2.518, 6.035], [9.676, 9.382, 6.579], [8.59, 4.231, 7.452], [10.389, 1.69, 5.999], [6.231, 7.95, 9.295], [3.717, 4.89, 7.504], [0.492, 8.458, 6.334], [6.128, 7.401, 13.218], [9.373, 5.202, 9.838], [5.438, 2.371, 9.448], [9.003, 7.735, 12.98], [3.534, 9.516, 24.641], [3.208, 6.47, 17.288], [0.098, 5.881, 20.899], [8.871, 4.45, 19.58], [1.785, 3.115, 24.21], [1.786, 8.364, 24.208], [5.235, 3.261, 16.957], [7.037, 7.075, 24.577], [10.844, 3.405, 17.298], [3.534, 5.7, 23.11], [5.285, 8.363, 24.209], [4.671, 7.51, 16.383], [3.466, 4.478, 17.284], [5.222, 8.6, 19.098], [7.888, 8.743, 20.178], [0.039, 0.45, 23.11], [1.463, 3.622, 19.6], [0.19, 1.999, 15.241], [0.033, 4.266, 24.634], [5.284, 9.83, 22.821], [3.389, 4.443, 19.537], [10.568, 4.938, 18.612], [5.128, 7.145, 20.411], [9.168, 7.234, 16.537], [10.209, 3.941, 15.274], [6.936, 6.255, 20.869], [0.036, 7.076, 24.577], [3.537, 1.826, 24.583], [1.786, 4.579, 22.819], [3.677, 9.807, 19.262], [1.908, 1.866, 20.494], [8.788, 9.834, 22.817], [1.788, 1.853, 22.629], [8.789, 7.105, 22.623], [8.785, 3.113, 24.203], [0.036, 9.517, 24.635], [5.356, 1.934, 20.534], [7.032, 4.264, 24.63], [5.282, 1.851, 22.623], [7.036, 1.824, 24.574], [8.8, 7.003, 20.473], [1.526, 7.371, 20.584], [5.285, 7.102, 22.625], [0.032, 10.077, 18.189], [5.284, 3.114, 24.204], [8.785, 4.582, 22.816], [8.791, 1.854, 22.621], [0.035, 5.699, 23.108], [1.788, 7.101, 22.625], [7.036, 0.448, 23.108], [7.69, 10.225, 17.937], [3.535, 4.267, 24.636], [1.81, 6.124, 18.796], [7.034, 5.699, 23.108], [3.535, 0.449, 23.114], [0.172, 0.808, 20.898], [3.579, 3.058, 20.988], [5.683, 9.746, 16.529], [3.485, 5.866, 21.014], [9.439, 6.833, 18.562], [1.788, 9.828, 22.817], [8.787, 8.366, 24.205], [6.97, 0.642, 20.956], [3.535, 7.074, 24.58], [0.036, 1.825, 24.58], [5.283, 4.58, 22.814], [3.251, 8.418, 20.629], [7.036, 9.515, 24.634], [3.653, 0.547, 20.9], [0.554, 5.356, 14.066], [10.453, 8.511, 20.579], [9.862, 5.423, 16.624], [4.755, 3.04, 18.881], [3.853, 1.962, 16.278], [4.764, 7.787, 12.47], [0.368, 8.232, 16.534], [8.879, 10.479, 19.958], [7.158, 7.663, 16.785], [6.137, 8.311, 14.595], [7.083, 3.858, 17.936], [1.706, 10.278, 16.275], [8.489, 2.054, 19.085], [6.386, 0.318, 17.513], [5.367, 0.574, 18.663], [9.519, 9.3, 12.816], [2.332, 6.248, 15.54], [3.046, 5.272, 13.292], [1.036, 9.375, 17.301], [6.816, 3.353, 20.42], [8.291, 4.403, 14.548], [1.852, 1.98, 16.541], [2.234, 8.688, 18.107], [5.943, 8.253, 16.123], [5.888, 3.99, 15.132], [4.598, 6.043, 18.811], [1.942, 3.813, 15.129], [2.08, 5.21, 14.388], [6.855, 4.415, 14.055], [2.383, 1.016, 18.706], [7.78, 3.415, 19.229]]}, "run_times": ["melt and quench of 2 cells with the learned potential PET-MAD, 64 runs (172 atoms): 2,131 to 17,304 s each on 4 vCPUs (AMD EPYC, Intel Xeon).", "r²SCAN relaxation, 128 runs (172 atoms): 285 to 2,963 s each on 16 vCPUs (AMD EPYC, Intel Xeon).", "HSE06 single point, 4 runs (172 atoms): 396 to 627 s each on 16 vCPUs (AMD EPYC)."]}